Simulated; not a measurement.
{"formula": "C34H31NO2", "space_group": "P1", "property": "band gap", "method": {"name": "HSE06, without phonons or spin–orbit coupling, but for the values that name the coupling", "program": "dft", "known_error": "In our tests on crystals of molecules or rare-gas atoms, HSE06's gap was 2 to 4.6 eV narrower than our G₀W₀'s and 3.8 narrower than one measured band gap, though 0.3 above one edge of absorption."}, "notes": ["Coordinates of k are in the reciprocal axes of the conventional cell."], "values": {"band_gap_eV": 4.91, "gap_type": "indirect, but nearly direct", "valence_top_at": "zone-boundary point k = (0.5, 0, −0.5)", "conduction_bottom_at": "zone-boundary point k = (0.5, −0.5, 0.5)", "least_direct_gap_eV": 4.93, "least_direct_gap_at": "zone-boundary point k = (0.5, 0, −0.5)", "band_gap_with_spin_orbit_eV": 4.91}, "structure": {"cell": {"a": 5.777, "b": 9.211, "c": 11.716, "alpha": 102.93, "beta": 92.52, "gamma": 99.7}, "sites": [["C", "1a", 0, 0, 0], ["C", "1a", -0.0093, 0.0761, 0.3758], ["C", "1a", -0.0019, 0.7512, 0.6486], ["C", "1a", 0.0433, 0.9813, 0.1127], ["C", "1a", 0.0937, 0.6499, 0.8142], ["C", "1a", 0.107, 0.37, 0.5181], ["C", "1a", 0.1618, 0.7355, 0.7333], ["C", "1a", 0.203, 0.1228, 0.4459], ["C", "1a", 0.2609, 0.2691, 0.5168], ["C", "1a", 0.3812, 0.1037, 0.7499], ["C", "1a", 0.3858, 0.424, 0.2727], ["C", "1a", 0.4442, 0.5777, 0.3254], ["C", "1a", 0.4605, 0.2446, 0.826], ["C", "1a", 0.5268, 0.3598, 0.1902], ["C", "1a", 0.5286, 0.0391, 0.6708], ["C", "1a", 0.588, 0.9084, 0.0067], ["C", "1a", 0.6314, 0.8894, 0.1203], ["C", "1a", 0.6485, 0.6613, 0.2966], ["C", "1a", 0.6876, 0.3227, 0.823], ["C", "1a", 0.6956, 0.5981, 0.7277], ["C", "1a", 0.7268, 0.4503, 0.1648], ["C", "1a", 0.7213, 0.8281, 0.3537], ["C", "1a", 0.7579, 0.1145, 0.6698], ["C", "1a", 0.7715, 0.963, 0.9461], ["C", "1a", 0.7637, 0.6814, 0.6459], ["C", "1a", 0.7742, 0.4827, 0.897], ["C", "1a", 0.8366, 0.255, 0.7458], ["C", "1a", 0.8375, 0.1787, 0.377], ["C", "1a", 0.8603, 0.9252, 0.1741], ["C", "1a", 0.8598, 0.5814, 0.8128], ["C", "1a", 0.8858, 0.3864, 0.0768], ["C", "1a", 0.895, 0.3245, 0.4477], ["C", "1a", 0.9231, 0.9151, 0.2999], ["C", "1a", 0.967, 0.4849, 0.9921], ["H", "1a", 0.043, 0.3711, 0.125], ["H", "1a", 0.0291, 0.6023, 0.0412], ["H", "1a", 0.0528, 0.8159, 0.5843], ["H", "1a", 0.0602, 0.7386, 0.2593], ["H", "1a", 0.1182, 0.4467, 0.9502], ["H", "1a", 0.1446, 0.0446, 0.9542], ["H", "1a", 0.1503, 0.4837, 0.5736], ["H", "1a", 0.2209, 0.0106, 0.1552], ["H", "1a", 0.2267, 0.6358, 0.8769], ["H", "1a", 0.2024, 0.0457, 0.7515], ["H", "1a", 0.2305, 0.3556, 0.2951], ["H", "1a", 0.3227, 0.0442, 0.4453], ["H", "1a", 0.345, 0.7884, 0.7366], ["H", "1a", 0.3334, 0.6325, 0.3873], ["H", "1a", 0.345, 0.2955, 0.8868], ["H", "1a", 0.427, 0.3027, 0.5709], ["H", "1a", 0.4091, 0.8799, 0.966], ["H", "1a", 0.4652, 0.931, 0.6094], ["H", "1a", 0.4835, 0.2411, 0.1448], ["H", "1a", 0.4846, 0.8475, 0.1661], ["H", "1a", 0.5133, 0.5438, 0.7259], ["H", "1a", 0.5656, 0.8814, 0.3553], ["H", "1a", 0.6296, 0.6351, 0.9981], ["H", "1a", 0.634, 0.6903, 0.5791], ["H", "1a", 0.6725, 0.1447, 0.3219], ["H", "1a", 0.737, 0.9776, 0.858], ["H", "1a", 0.782, 0.8404, 0.4459], ["H", "1a", 0.7993, 0.2732, 0.0284], ["H", "1a", 0.7742, 0.4029, 0.4477], ["H", "1a", 0.8751, 0.0666, 0.6082], ["H", "1a", 1.0134, 0.3148, 0.7416], ["O", "1a", 0.1236, 0.8434, 0.3026], ["O", "1a", 0.575, 0.5333, 0.9508], ["N", "1a", 0.7878, 0.5971, 0.2197]], "relaxed_in": "r²SCAN+rVV10", "starting_structure": "a measured one from the Crystallography Open Database"}, "ground_state": {"method": "r²SCAN+rVV10", "program": "dft", "energy_above_hull_meV_per_atom": 160, "band_gap_eV": 4.11, "magnetic_order": "none"}, "notes_on_the_results": {"notes": ["Spin–orbit coupling doesn't change the gap in r²SCAN on this structure, and so is taken not to change HSE06's."]}, "run_times": {"this_property": ["HSE06 single point with band energies (68 atoms, 12 k-points, bands at 5 k-points): 68 s on 32 vCPUs (Intel Xeon).", "r²SCAN single point, 2 runs (68 atoms): 10 s (20 k-points) and 26 s (72 k-points) on 16 vCPUs.", "r²SCAN single point with band energies, 3 runs (68 atoms, 20 k-points): from 13 s (bands at 15 k-points) to 33 s (bands at 81 k-points) on 16 vCPUs (AMD EPYC), summing to 77 s.", "r²SCAN+SOC single point with band energies (68 atoms, 20 k-points, with a search for the band edges over many further k-points): 2.1 min on 16 vCPUs (AMD EPYC).", "Together these used 99 vCPU-minutes.", "Of these, the runs added for a study of the band edges with spin–orbit coupling (methods run: r²SCAN, r²SCAN+SOC) used 63 vCPU-minutes.", "A calculation may also rest on runs that weren't added for it."]}}